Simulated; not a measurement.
{"material": "amorphous Zr₉₀Ta₁₀ oxide", "family": "amorphous high-κ oxides", "design": {"base": "Zr", "second": "Ta", "second_percent": 10, "third": null, "third_percent": 0, "fourth": null, "fourth_percent": 0, "nitrogen": 0}, "nominal_atomic_percent": {"O": 67.21, "Ta": 3.28, "Zr": 29.51}, "method": "One cell of this glass, which learned potentials quenched from the melt and DFT then relaxed. One cell's values scatter about the glass's. Springs kept the hot anions from pairing. So fast a quench leaves more disorder than a real glass has, and the composition may really crystallise or unmix. VASP then calculated the cells in r²SCAN+rVV10 at one k-point, without spin. A cell counts as relaxed if no force is over 0.15 eV/Å. A learned potential proposes how the ions follow a strain or a field, and directions in which it slides are pinned. That can leave one cell's modulus a fifth too high. The moduli are Voigt's averages, an upper bound. Neighbours are counted within 1.32 times the cation's usual distance to its three nearest anions, and their means are over the cations. The mean bond length averages each kind of bond's median. The formation energy is from the elements' crystals and molecules, whose runs had their own cutoff and k-meshes, with no correction. The electrons' responses are plain r²SCAN's. The spectrum is of independent electrons on a finer mesh, with the empty bands raised by HSE06's shift. Tauc's line is fitted where α is 30,000 to 200,000 per cm, and no gap is given where it ends well below the cells' lowest transitions. The index is at 633 nm, from ε∞ in a finite field, with that spectrum's dispersion.", "check_against_measurements": {"summary": "Against measurements on dense films and bulk glasses of oxides and oxynitrides, this method's mean error, and its root-mean-square error in a change, were: density 1% low and 5% (45 cases); Young's modulus 18% low and 21% (29 cases); index 1% high and 3% (34 cases); dielectric constant κ 3% low and 37% (76 cases); Tauc gap 13% low and 23% (31 cases, and 1 with no value). Over amorphous materials of all sorts, they were 1% high and 2% for 50 bond lengths, and 1% high and 13% for 53 coordination numbers. No formation energy or thermal conductivity was compared.", "properties": {"density": {"bar": "met", "least_change_taken_as_resolved": "12%"}, "Young's modulus": {"bar": "missed, with an error in a change of 21% (23% among films), against a bar of 11% and 64% for predicting no change", "least_change_taken_as_resolved": "26%"}, "refractive index": {"bar": "missed, with an error in a change of 4.1% among films, against a bar of 3.5% and 19% for predicting no change", "least_change_taken_as_resolved": "7%"}, "dielectric constant κ": {"bar": "missed, with an error in a change of 37% (45% among films), against a bar of 15% and 90% for predicting no change", "least_change_taken_as_resolved": "57%"}, "Tauc gap": {"bar": "missed, with an error in a change of 23%, against a bar of 9% and 39% for predicting no change", "least_change_taken_as_resolved": "26%"}, "mean bond length": {"bar": "missed, with an error in a change of 2.7% among films, against a bar of 2% and 22% for predicting no change", "least_change_taken_as_resolved": "4%"}, "mean coordination number": {"bar": "missed, with an error in a change of 13% (15% among films), against a bar of 10% and 69% for predicting no change", "least_change_taken_as_resolved": "17%"}}}, "known_limit": "In the comparison with measurements, five of nine films with much La or Zr had a calculated κ of 1.6 to 1.8 times the measured one, though two of LaLuO₃ had a third too little. So a rise in κ that comes from adding either may not be real.", "atoms_in_the_cell": {"O": 65, "Ta": 2, "Zr": 30}, "density_g_per_cm3": 5.563, "youngs_modulus_gpa": 104.592, "mean_coordination": 6.344, "mean_bond_length_angstrom": 2.115, "formation_energy_ev_per_atom": -3.605, "static_dielectric_constant": 23.177, "refractive_index": 2.172, "tauc_gap_ev": 5.097, "bulk_modulus_gpa": 89.932, "shear_modulus_gpa": 40.038, "electronic_dielectric_constant": 4.554, "hse06_gap_between_levels_at_gamma_ev": 4.86, "failures": [], "structure_from_the_learned_potential": {"cubic_cell_side_angstrom": 10.752, "positions_angstrom": {"O": [[0.503, 1.629, 9.799], [8.472, 2.027, 0.329], [0.238, 5.651, 10.016], [7.09, 3.908, 1.607], [0.36, 10.517, 3.946], [10.361, 7.53, 1.203], [7.214, 3.448, 6.974], [6.068, 0.317, 0.458], [10.453, 10.126, 9.332], [0.068, 2.195, 1.587], [4.924, 4.464, 5.3], [3.275, 10.602, 2.833], [2.508, 3.395, 6.815], [9.753, 5.454, 6.779], [10.088, 3.608, 8.891], [10.146, 0.218, 6.213], [0.936, 8.856, 6.325], [7.331, 5.484, 5.29], [7.698, 4.532, 9.89], [7.912, 3.279, 3.929], [8.196, 8.259, 6.264], [9.805, 4.594, 1.415], [1.425, 6.376, 6.64], [3.695, 9.545, 10.749], [5.72, 1.681, 8.87], [3.364, 0.891, 9.415], [9.85, 7.57, 8.413], [6.049, 10.22, 7.548], [3.085, 9.81, 5.483], [1.166, 8.255, 10.054], [5.722, 10.343, 2.974], [2.484, 3.539, 9.684], [5.527, 5.811, 0.261], [1.521, 0.718, 7.497], [9.709, 7.249, 4.48], [1.002, 10.499, 0.945], [8.104, 6.173, 2.741], [2.882, 2.108, 1.706], [5.068, 2.772, 0.449], [5.785, 8.493, 9.403], [8.519, 6.951, 10.279], [5.85, 8.541, 5.231], [5.095, 2.41, 3.54], [2.045, 1.527, 4.677], [7.718, 0.974, 5.33], [3.112, 9.203, 8.227], [8.132, 9.105, 3.48], [4.907, 4.172, 8.711], [4.345, 4.648, 2.346], [6.597, 8.021, 1.286], [1.942, 4.685, 1.069], [4.736, 6.917, 7.159], [7.226, 6.31, 7.878], [10.342, 4.554, 4.298], [8.335, 1.328, 8.305], [3.26, 6.491, 10.485], [8.805, 9.644, 0.355], [10.385, 2.923, 6.348], [8.777, 0.737, 2.541], [3.82, 7.832, 2.259], [3.389, 7.404, 4.831], [2.366, 4.465, 4.448], [5.667, 6.421, 3.548], [4.691, 1.938, 6.514], [1.443, 6.562, 2.733]], "Ta": [[9.959, 8.324, 10.202], [1.338, 10.74, 5.742]], "Zr": [[4.284, 9.098, 3.892], [3.86, 4.455, 0.298], [1.447, 6.644, 0.603], [2.847, 7.911, 6.703], [9.189, 5.486, 8.831], [8.705, 3.963, 5.644], [1.571, 0.895, 2.543], [6.141, 4.454, 3.548], [7.406, 5.918, 0.822], [10.2, 6.081, 2.938], [10.014, 0.594, 0.333], [10.165, 7.522, 6.423], [5.069, 10.446, 9.426], [4.661, 1.211, 1.956], [6.735, 1.332, 6.994], [1.893, 10.19, 9.537], [7.375, 7.382, 4.377], [3.666, 2.83, 5.008], [9.061, 10.633, 4.41], [5.824, 5.083, 7.131], [6.817, 2.769, 10.213], [10.259, 1.612, 7.925], [6.374, 8.188, 7.354], [3.675, 2.564, 8.317], [1.029, 4.499, 5.963], [0.622, 3.612, 10.6], [8.872, 2.956, 2.162], [4.713, 7.789, 0.342], [7.261, 9.837, 1.756], [3.332, 6.037, 3.397]]}}, "structure_relaxed_by_dft": {"cubic_cell_side_angstrom": 10.73, "positions_angstrom": {"O": [[0.504, 1.63, 9.818], [8.503, 2.005, 0.361], [0.263, 5.67, 9.993], [7.074, 3.846, 1.568], [0.342, 10.495, 4.009], [10.34, 7.511, 1.201], [7.177, 3.464, 6.979], [6.106, 0.349, 0.418], [10.442, 10.127, 9.316], [0.081, 2.196, 1.636], [4.894, 4.473, 5.255], [3.25, 10.559, 2.833], [2.494, 3.4, 6.781], [9.74, 5.43, 6.74], [10.128, 3.614, 8.853], [10.142, 0.177, 6.297], [0.956, 8.831, 6.351], [7.296, 5.477, 5.286], [7.706, 4.47, 9.835], [7.845, 3.272, 3.912], [8.207, 8.327, 6.215], [9.759, 4.584, 1.38], [1.426, 6.352, 6.621], [3.716, 9.533, 0.017], [5.664, 1.7, 8.825], [3.359, 0.918, 9.475], [9.825, 7.562, 8.374], [6.077, 10.223, 7.534], [3.09, 9.78, 5.489], [1.174, 8.255, 10.022], [5.691, 10.316, 2.926], [2.465, 3.522, 9.671], [5.544, 5.784, 0.215], [1.569, 0.78, 7.514], [9.687, 7.23, 4.456], [1.012, 10.461, 0.987], [8.024, 6.079, 2.756], [2.855, 2.131, 1.772], [5.037, 2.748, 0.414], [5.794, 8.485, 9.375], [8.521, 6.909, 10.249], [5.828, 8.538, 5.23], [5.085, 2.408, 3.503], [2.033, 1.516, 4.699], [7.82, 1.082, 5.373], [3.145, 9.227, 8.216], [8.102, 9.064, 3.453], [4.832, 4.189, 8.66], [4.357, 4.653, 2.306], [6.599, 7.988, 1.276], [1.967, 4.709, 1.072], [4.737, 6.924, 7.138], [7.222, 6.308, 7.846], [10.28, 4.499, 4.253], [8.277, 1.409, 8.374], [3.266, 6.482, 10.386], [8.783, 9.614, 0.329], [10.332, 2.885, 6.326], [8.766, 0.703, 2.581], [3.755, 7.773, 2.202], [3.343, 7.386, 4.806], [2.331, 4.424, 4.408], [5.614, 6.46, 3.539], [4.675, 1.924, 6.468], [1.405, 6.529, 2.741]], "Ta": [[9.943, 8.297, 10.168], [1.354, 10.715, 5.781]], "Zr": [[4.255, 9.056, 3.862], [3.875, 4.452, 0.251], [1.481, 6.667, 0.605], [2.861, 7.884, 6.709], [9.18, 5.468, 8.797], [8.658, 3.918, 5.622], [1.554, 0.897, 2.591], [6.134, 4.482, 3.503], [7.411, 5.858, 0.797], [10.16, 6.056, 2.911], [10.012, 0.575, 0.366], [10.157, 7.507, 6.392], [5.057, 10.437, 9.395], [4.638, 1.215, 1.923], [6.697, 1.362, 6.983], [1.909, 10.195, 9.549], [7.342, 7.365, 4.368], [3.656, 2.833, 4.96], [9.042, 10.552, 4.478], [5.795, 5.085, 7.107], [6.842, 2.693, 10.2], [10.224, 1.606, 7.952], [6.387, 8.192, 7.34], [3.625, 2.551, 8.286], [0.994, 4.471, 5.948], [0.624, 3.631, 10.606], [8.863, 2.926, 2.192], [4.721, 7.755, 0.323], [7.256, 9.815, 1.744], [3.298, 5.995, 3.387]]}}, "run_times": ["melt and quench on the learned potential PET-MAD-S 1.6 (with VASP's single points, to correct its pressure), 6 runs (97 to 101 atoms): 6,954 to 13,055 s each on 4 vCPUs (AMD EPYC).", "r²SCAN+rVV10 relaxation in VASP, 6 runs (97 to 101 atoms): 457 to 972 s each on 16 vCPUs (AMD EPYC, Intel Xeon).", "r²SCAN response to a field in VASP, 4 runs (97 to 101 atoms): 1,179 to 2,074 s each on 16 vCPUs (AMD EPYC, Intel Xeon).", "r²SCAN+rVV10 force constants in VASP, 4 runs (97 to 101 atoms): 483 to 661 s each on 16 vCPUs (AMD EPYC, Intel Xeon).", "r²SCAN+rVV10 elastic constants in VASP, 6 runs (97 to 101 atoms): 647 to 1,115 s each on 16 vCPUs (AMD EPYC).", "HSE06 levels in VASP, 4 runs (97 to 101 atoms): 208 to 676 s each on 16 vCPUs (AMD EPYC, Intel Xeon).", "r²SCAN optical spectrum in VASP, 4 runs (97 to 101 atoms): 568 to 941 s each on 16 vCPUs (AMD EPYC, Intel Xeon)."]}